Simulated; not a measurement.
{"formula": "Sr2Mg12Pd7", "space_group": "P-6", "property": "orbital make-up of the electronic states", "method": {"name": "r²SCAN, with Löwdin's projections of the states", "program": "our DFT code", "known_error": "In our tests on 61 crystals, our DFT code and VASP agreed within 0.05 eV on a centre and 1 point on a share nine times in ten, but another choice of orbitals often changes a share by 10 to 60% of itself, and typically moves a centre by 0.1 eV, or by 0.3 for an early metal's d and 0.7 for a metal's p."}, "notes": ["Our DFT code projects the states on free atoms' orbitals, made orthogonal by Löwdin's method, and our own script averages over energy, so counts and shares are approximate.", "A shell's centre is the mean energy of the middle 80% of its filled states, over all its element's atoms, and its marks are the means around their 10% and 90% points. Its count includes its share of the bonds, so a formally empty shell has one too.", "Energies are from the Fermi level, and states are counted down to −12 eV. A shell may have gaps between its marks, so its centre is a mean and needn't be a level. Weight in a distant band can pull a mark far out, and the centre too.", "Densities of states are of both spins, and are converged to about 5%, except beside narrow peaks and in dips. Those at the Fermi level are averaged over about 0.1 eV, so beside a steep edge they take in its tail.", "The empty d shell of Sr is projected on for the shares, and not for the counts.", "The d shell of Sr is wide enough to take in part of the neighbours' states, so its weight at the Fermi level can be too high."], "caution": "Some of these results are doubtful; see the notes after them.", "values": {"filled_shells": {"Pd 4d": {"electrons_per_atom": 9.7, "centre_eV": -3.17, "lower_mark_eV": -3.9, "upper_mark_eV": -2.5}}, "states_at_the_fermi_level_per_eV_per_atom": 0.32, "mean_states_per_eV_per_atom_in_ranges_from_the_fermi_level": {"−1.5 to 0 eV": 0.32, "−0.3 to 0 eV": 0.32, "0 to 0.3 eV": 0.38, "0 to 1.5 eV": 0.41}, "shares_at_the_fermi_level_percent": {"Sr 4d": 15, "Pd 4d": 9, "the rest": 76}, "states_at_the_fermi_level_per_eV_per_atom_of_its_element": {"Sr 4d": 0.51, "Pd 4d": 0.086}}, "structure": {"cell": {"a": 10.858, "c": 4.209}, "sites": [["Sr", "1a", 0, 0, 0], ["Sr", "1d", "1/3", "2/3", 0.5], ["Mg", "3j", 0.1021, 0.3863, 0], ["Mg", "3j", 0.3908, 0.2099, 0], ["Mg", "3k", 0.0516, 0.7612, 0.5], ["Mg", "3k", 0.5451, 0.1187, 0.5], ["Pd", "1e", "2/3", "1/3", 0], ["Pd", "3j", 0.0652, 0.6133, 0], ["Pd", "3k", 0.2575, 0.0434, 0.5]], "relaxed_in": "r²SCAN", "starting_structure": "a calculated one from the Alexandria database"}, "ground_state": {"method": "r²SCAN", "program": "our DFT code", "energy_above_hull_meV_per_atom": 21, "magnetic_order": "none"}, "notes_on_the_results": {"notes": ["Within 1.5 eV of the Fermi level the density of states, per eV and atom and averaged over about 0.1 eV, is highest (0.48) at +0.80 eV. Within 1.5 eV of the Fermi level it is lowest (0.29) at −1.10 eV.", "The rest of the states lies in shells that aren't named, such as most elements' outer s, or in no orbital, as between the atoms. At the Fermi level it is so large that the named shells are a poor description. Most metals' empty p shells aren't projected on, so their neighbours' counts and shares take in part of that weight."]}, "run_times": {"this_property": ["Our DFT code, r²SCAN single point with density of states, 2 runs (21 atoms, 144 k-points, 784-point k-mesh for the density of states): 48 s to 2.7 min each on 16 vCPUs.", "Of these, the runs added for the analysis of the shells (methods run: r²SCAN) used 13 vCPU-minutes.", "Of these, the runs added for the analysis of the Fermi level (methods run: r²SCAN) used 43 vCPU-minutes.", "A calculation may also rest on runs that weren't added for it."]}}